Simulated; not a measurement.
{"formula": "BiSc4TeSe2", "space_group": "P2/m", "property": "Bader charges", "method": {"name": "r²SCAN, with Bader's analysis of the density", "program": "our DFT code", "known_error": "In our tests on over 100 crystals, our DFT code's and VASP's mean charges of an element differed by 0.01 e in the median, and by about 0.3 e at most, in perchlorates, where our DFT code's match a calculation with all the electrons."}, "notes": ["A Bader charge is not an oxidation state: in a salt it's usually smaller, and in an alloy it also counts how the atoms share the space.", "Our own script averages the atoms' charges, and gives any maximum of the density on a bond between two like atoms of a non-metal or metalloid to those atoms.", "Electrons between the atoms, as in an electride, count as an atom's unless the density has a maximum there.", "The values leave out spin–orbit coupling."], "values": {"mean_charges_e": {"Bi": -1.53, "Sc": 1.55, "Te": -1.38, "Se": -1.65}, "mean_basin_volumes_Å3": {"Bi": 38.3, "Sc": 12.2, "Te": 37.4, "Se": 30.4}}, "structure": {"cell": {"a": 6.944, "b": 4.006, "c": 7.049, "beta": 109.16}, "sites": [["Bi", "1a", 0, 0, 0], ["Sc", "2m", 0.2356, 0, 0.7166], ["Sc", "2n", 0.2567, 0.5, 0.2796], ["Te", "1e", 0.5, 0.5, 0], ["Se", "1f", 0, 0.5, 0.5], ["Se", "1g", 0.5, 0, 0.5]], "relaxed_in": "r²SCAN", "starting_structure": "a calculated one from the Alexandria database"}, "ground_state": {"method": "r²SCAN", "program": "our DFT code", "energy_above_hull_meV_per_atom": 56, "magnetic_order": "none"}, "run_times": {"this_property": ["Our DFT code, r²SCAN single point with Bader charges (8 atoms, 432 k-points): 14 s on 16 vCPUs (AMD EPYC)."]}}